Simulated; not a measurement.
{"title": "On LaF₃(0001), Al(NMe₂)₃ hands one NMe₂ to one La atom, and leaves with one of the surface's halogen atoms", "sort": "barrier of a ligand exchange", "process": "A model of a step in thermal atomic layer etching. Materials and reagents are varied systematically, so this pair needn't be a known or workable etch.", "equation": "F* + Al(NMe₂)₃ → NMe₂* + AlF(NMe₂)₂", "notation": "A star marks what is bound to the surface. Each gas is the one written molecule, though some would condense or form dimers, as those of Al and Ga do strongly. NMe₂ is dimethylamide.", "surface": "LaF₃(0001). The reacting atom is one of the top La atoms, chosen for its low coordination. It starts with 9 F as neighbours, of which no F is terminal. Only paths that hand the ligand to that atom were searched.", "series": [{"series": "On fluorides and fluorinated surfaces, Al(NMe₂)₃ hands one NMe₂ to a metal atom, and leaves with one of the surface's halogen atoms", "what_changes": "the surface", "here": "LaF₃(0001)"}, {"series": "On LaF₃(0001), a reagent hands one NMe₂ to one La atom, and leaves with one of the surface's halogen atoms", "what_changes": "the reagent", "here": "Al(NMe₂)₃"}, {"series": "On LaF₃(0001), M(NMe₂)₃ hands one NMe₂ to one La atom, and leaves with one of the surface's halogen atoms", "what_changes": "the central atom M", "here": "Al"}, {"series": "On LaF₃(0001), AlL₃ hands one L to one La atom, and leaves with one of the surface's halogen atoms", "what_changes": "the ligand L", "here": "NMe₂"}], "method": {"slab": "The slab was cut from the crystal, at r²SCAN+rVV10's lattice, as a stoichiometric and nonpolar one whose ending the learned potential PET-MAD chose. Both its sides were relaxed in r²SCAN+rVV10 before its lowest atoms were held. For this record DFT relaxed all but the 24 held atoms of the slab's 108 (La₂₇F₈₁), in a periodic cell of 12.39 by 12.39 Å at 60° (1.33 nm²) that is 27.5 Å high.", "dft": "Plane-wave PAW DFT, with a cutoff of 570 eV (around which the plane waves fade out), the Γ point alone, Gaussian smearing of 0.02 eV and a dipole correction. Each gas is one molecule in a box, at the same cutoff. Structures were converged on r²SCAN+rVV10's own forces, to 0.03 eV/Å unless a doubt says otherwise, by our optimiser, in which a learned potential only chooses the next point. Each energy is then a single point with a search for lower electronic states, magnetic ones included. The values in HSE06-D3(BJ), rev-vdW-DF2, RPBE and ωB97M-V are such single points on r²SCAN+rVV10's structures, and not those methods' own minima or saddles. RPBE has no dispersion term, so can put a state that dispersion binds, as it does a large adsorbed molecule, far too high.", "search": "Paths were searched with the potential PET-MAD (PET-MAD-S 1.6, learned from r²SCAN without spin), with D3(BJ) added. From 48 choices of reacting atoms it relaxed 262 poses with the bonds half made, tried to climb from 47 of them to saddles, and drove the bonds from 20 other starts, and found 29 paths, repeats included. The choices were of these sorts: Al goes to a bridging F of the same La atom; Al goes to a bridging F that isn't bonded to that La atom. 2 of the lowest paths were then tried in DFT. The record gives one that runs downhill from the gas if there is one, and otherwise the lowest, preferring those without side reactions. A lower path, or another reaction altogether, may exist. Any barrier between the gas and the path's start wasn't searched for in DFT. Where a path's products lie above its saddle, it was ranked mostly by their energy in the potential. The potential also searched for deeper bound states, from about 30 starts in which the ligand had already passed. By the potential, none was deep enough for its rise to the products to exceed the path's largest.", "warnings": "The optimiser's points go through the program's interface for dynamics, which can warn of a trajectory's energy whenever the search jumps to an unrelated structure. A real change of electronic state at a given structure shows against its single point, and is then listed as a doubt."}, "known_errors": ["This sort missed our check against the temperatures at which chlorosilanes begin to exchange Cl for F on fluoride powders, which tests only an order. Over 14 cases, the path's highest point over the free reagent in r²SCAN+rVV10 put 16 of 22 like pairs (73%) in the measured order, where the mark was 75% and chance gives 50%. No other reagent or sort of surface was tested. Si(CH₃)₄, which doesn't react, lay above SiCl₄ on 5 of the 5 fluorides that have both values, where the mark was 5 of 6. No single step's measured barrier was found.", "A search with twice the effort and another seed led DFT to a highest saddle or a product over 0.1 eV lower in 8 of 28 repeated cases (by up to 1.19 eV), and to another sort of outcome in 3. On bare oxides alone, it found a lower one in 4 of 7. A finer k-mesh changed 14 cases' energies by 0.003 eV on average (0.4% of their mean size), and by at most 0.01.", "Molecules and crystals passed our check of the changes between like cases, against measured or tabulated enthalpies, which include the vibrations that these energies lack. r²SCAN+rVV10's mean errors, with their shares of the enthalpies' mean size, were 0.17 eV (5%) for 19 sublimations of halides, 0.10 eV (9%) for 13 gaseous dimers and adducts, 0.31 eV (33%) for 9 gas reactions that each exchange two to four F for Cl (half of it from InF₃ alone) and 0.33 eV (35%) for 4 reactions that form gaseous acetylacetonates. In the first two groups its values mostly lie above the enthalpies. On r²SCAN+rVV10's structures the four shares were 4, 8, 50 and 52% in HSE06-D3(BJ); 11, 10, 39 and 46% in rev-vdW-DF2; 43, 42, 41 and 53% in RPBE; 4, 5, 35 and 24% in ωB97M-V.", "Energies are electronic ones, extrapolated to no smearing, with no zero-point, thermal or entropy terms and no spin–orbit coupling. They hold for this slab and coverage, and the slab's size wasn't varied for this case."], "doubts": ["Some of these results are doubtful; see the notes after them."], "reacting_bonds": {"site_and_mechanism": "Al goes to a bridging F of the same La atom", "bonds_to_form": ["N119–La27", "Al109–F98"], "bonds_to_break": ["Al109–N119"], "bonds_free_to_break_or_stay": ["F98–La27"]}, "outcome": "No saddle was found. The path rose to a shallow minimum 1.46 eV above its start. So as far as it was followed, the step needs only the rise to the products apart. The rest of the way to the gas wasn't calculated.", "values": [{"quantity": "rise with no saddle", "definition": "The energy of the products apart less that of the adsorbed complex. r²SCAN+rVV10 found no saddle on the way. The other methods didn't test for one.", "eV": {"r²SCAN+rVV10": 2.83, "HSE06-D3(BJ)": 2.87, "rev-vdW-DF2": 2.44, "RPBE": 1.06, "ωB97M-V": 2.88}, "agreement": "The slab's 4 methods with dispersion span 0.44 eV, or 16% of r²SCAN+rVV10's value."}, {"quantity": "largest rise", "definition": "Each method's own largest rise from one state to a later one, between the reactants and the products, among the states that it calculated. In r²SCAN+rVV10 it's from the adsorbed complex to the products apart.", "eV": {"r²SCAN+rVV10": 2.83, "HSE06-D3(BJ)": 2.87, "rev-vdW-DF2": 2.44, "RPBE": 1.39, "ωB97M-V": 2.88}, "agreement": "The slab's 4 methods with dispersion span 0.44 eV, or 16% of r²SCAN+rVV10's value."}, {"quantity": "adsorption energy", "definition": "The energy of the adsorbed complex less that of the reactants apart. It's negative where the gas binds. That state is a chemically bound adduct, with Al109–F99 formed. Only places near the reacting sites were searched.", "eV": {"r²SCAN+rVV10": -2.19, "HSE06-D3(BJ)": -2.28, "rev-vdW-DF2": -1.79, "RPBE": 0.03, "ωB97M-V": -2.22}, "agreement": "The slab's 4 methods with dispersion agree on the sign, and span 0.49 eV, or 22% of r²SCAN+rVV10's value."}, {"quantity": "reaction energy", "definition": "The energy of the products apart less that of the reactants apart. It's negative where the step releases energy. The surface after was relaxed from this path's end, and may not be in its lowest form.", "eV": {"r²SCAN+rVV10": 0.64, "HSE06-D3(BJ)": 0.59, "rev-vdW-DF2": 0.65, "RPBE": 1.09, "ωB97M-V": 0.65}, "agreement": "The slab's 4 methods with dispersion agree on the sign, and span 0.06 eV, or 9% of r²SCAN+rVV10's value. RPBE, without dispersion, has the same sign as r²SCAN+rVV10."}, {"quantity": "reaction energy before anything leaves", "definition": "The energy of the path's end less that of the reactants apart.", "eV": {"r²SCAN+rVV10": -0.34, "HSE06-D3(BJ)": -0.45, "rev-vdW-DF2": -0.12, "RPBE": 1.39, "ωB97M-V": -0.34}, "agreement": "The slab's 4 methods with dispersion agree on the sign, and span 0.33 eV, or 97% of r²SCAN+rVV10's value. RPBE, without dispersion, has the opposite sign to r²SCAN+rVV10."}, {"quantity": "desorption energy of what leaves", "definition": "The energy of the products apart less that of the path's end. It includes the surface's relaxation afterwards, and no barrier to it was searched for.", "eV": {"r²SCAN+rVV10": 0.98, "HSE06-D3(BJ)": 1.04, "rev-vdW-DF2": 0.77, "RPBE": -0.3, "ωB97M-V": 1.0}, "agreement": "The slab's 4 methods with dispersion agree on the sign, and span 0.27 eV, or 28% of r²SCAN+rVV10's value. RPBE, without dispersion, has the opposite sign to r²SCAN+rVV10."}], "states": {"about": "All of these are r²SCAN+rVV10's, unless a key names another method. An atom's number is its place in the cell, and a bonded neighbour is any atom within about 1.3 times the sum of the covalent radii, which at a saddle can be a mere contact. Energies count from the surface before the step, with any arriving gas far away. A slab's gap and edges are those of the whole thin slab at its k-points, surface states and underside included, so they aren't the material's own. Where a molecule has no bound empty level, its LUMO is a state of its box. The dipole is the whole cell's, and is positive where its positive end is on top.", "in_order": [{"state": "the surface before the step", "is": "a minimum", "lengths_Å": {"F98–La27": 2.37}, "bonded_neighbours_Å": {"La27": "9 F at 2.37 to 2.97", "F98": "La27 2.37, La7 2.42"}, "bader_charges_e": {"La27": 2.39, "F98": -0.79}, "gap_eV": {"r²SCAN+rVV10": 6.93, "HSE06-D3(BJ)": 9.03}, "band_edges_from_the_vacuum_eV": {"r²SCAN+rVV10": {"highest_filled": -8.97, "lowest_empty": -2.04}, "HSE06-D3(BJ)": {"highest_filled": -10.03, "lowest_empty": -1.0}}, "dipole_e_Å": 0.01}, {"state": "the arriving gas", "is": "a molecule of AlC₆H₁₈N₃", "lengths_Å": {"Al109–N119": 1.78}, "bonded_neighbours_Å": {"Al109": "N128 1.78, N110 1.78, N119 1.78", "N119": "C120 1.45, C121 1.45, Al109 1.78"}, "bader_charges_e": {"Al109": 2.46, "N119": -1.51}, "homo_lumo_gap_eV": {"r²SCAN+rVV10": 4.43, "HSE06-D3(BJ)": 4.91}}, {"state": "the adsorbed complex", "is": "a minimum off the path, the lowest that was found with the gas whole, which may lie at another site", "energy_eV": -2.19, "lengths_Å": {"Al109–N119": 1.79, "Al109–F99": 1.78, "N128–La14": 2.79}, "bonded_neighbours_Å": {"La14": "9 F at 2.42 to 2.83, N128 2.79", "F99": "Al109 1.78, La27 2.48, La14 2.69", "Al109": "F99 1.78, N119 1.79, N110 1.88, N128 1.88", "N119": "C121 1.44, C120 1.45, Al109 1.79", "N128": "C130 1.47, C129 1.47, Al109 1.88, La14 2.79"}, "bader_charges_e": {"La14": 2.37, "F99": -0.88, "Al109": 2.52, "N119": -1.48, "N128": -1.41, "sum over the atoms from the gas": 0.17}, "gap_eV": {"r²SCAN+rVV10": 2.71, "HSE06-D3(BJ)": 4.37}, "dipole_e_Å": 0.11, "other_bonds_since_the_reactants": "La14–N128, La15–N110 and F99–Al109 formed"}, {"state": "the path's start", "is": "a minimum", "energy_eV": -1.8, "lengths_Å": {"N119–La27": 2.71, "Al109–F98": 1.82, "Al109–N119": 1.9, "F98–La27": 2.66}}, {"state": "the path's end", "is": "a minimum", "energy_eV": -0.34, "lengths_Å": {"N119–La27": 2.56, "Al109–F98": 1.68, "Al109–N119": 3.68, "F98–La27": 5.39}, "bonded_neighbours_Å": {"La27": "F85 2.38, F75 2.40, F87 2.43, F83 2.45, F86 2.47, F84 2.54, F65 2.64, N119 2.56, C120 2.93", "F98": "Al109 1.68, La7 2.52", "Al109": "F98 1.68, N128 1.76, N110 1.77", "N119": "C121 1.44, C120 1.46, La27 2.56, La7 2.71"}, "bader_charges_e": {"La27": 2.32, "F98": -0.88, "Al109": 2.51, "N119": -1.19}, "gap_eV": {"r²SCAN+rVV10": 3.57, "HSE06-D3(BJ)": 4.84}, "dipole_e_Å": 0.5, "other_bonds_since_the_reactants": "La7–N119, La14–F96, La15–F99, La19–H125 and La27–C120 formed, and La27–F99 parted"}, {"state": "the surface after the step", "is": "a minimum", "lengths_Å": {"N119–La27": 2.62}, "bonded_neighbours_Å": {"La27": "F85 2.37, F75 2.41, F87 2.43, F83 2.46, F86 2.47, F84 2.53, F65 2.68, N119 2.62, C120 2.90", "N119": "C120 1.45, C121 1.46, La27 2.62, La7 2.65"}, "bader_charges_e": {"La27": 2.32, "N119": -1.2}, "gap_eV": {"r²SCAN+rVV10": 3.55, "HSE06-D3(BJ)": 5.1}, "band_edges_from_the_vacuum_eV": {"r²SCAN+rVV10": {"highest_filled": -5.36, "lowest_empty": -1.81}, "HSE06-D3(BJ)": {"highest_filled": -5.95, "lowest_empty": -0.85}}, "dipole_e_Å": 0.2, "other_bonds_since_the_reactants": "La3–F94, La7–N119, La14–F96, La15–F99, La19–H125 and La27–C120 formed, and La27–F99 parted"}, {"state": "the leaving gas", "is": "a molecule of AlC₄H₁₂N₂F", "lengths_Å": {"Al109–F98": 1.65}, "bonded_neighbours_Å": {"F98": "Al109 1.65", "Al109": "F98 1.65, N110 1.76, N128 1.76"}, "bader_charges_e": {"F98": -0.89, "Al109": 2.5}, "homo_lumo_gap_eV": {"r²SCAN+rVV10": 4.42, "HSE06-D3(BJ)": 5.01}}]}, "structures": {"about": "Positions in Å of the reacting groups and the atoms that hold them, with the vacuum along +z. The minima and saddles are r²SCAN+rVV10's. The slab is periodic in its plane, so two bonded atoms may be printed a cell apart.", "the path's start": "La7 6.09 -1.22 14.42; La19 8.39 2.43 14.46; La27 4.08 2.36 14.60; F98 5.61 0.68 15.97; Al109 5.03 0.90 17.69; N110 6.61 0.90 18.56; C111 7.88 1.31 18.01; C112 6.67 0.84 20.00; H113 8.70 0.65 18.34; H114 8.17 2.34 18.28; H115 7.85 1.22 16.92; H116 6.93 1.81 20.46; H117 7.42 0.11 20.35; H118 5.70 0.53 20.41; N119 4.31 2.62 17.29; C120 3.01 2.98 17.87; C121 5.30 3.61 17.77; H122 2.22 2.34 17.48; H123 2.76 4.02 17.62; H124 3.01 2.90 18.96; H125 6.28 3.43 17.33; H126 4.98 4.62 17.51; H127 5.42 3.56 18.86; N128 3.96 -0.40 18.31; C129 2.53 -0.57 18.24; C130 4.57 -1.63 18.79; H131 2.12 -0.93 19.19; H132 2.25 -1.35 17.49; H133 2.02 0.35 17.97; H134 4.33 -2.48 18.13; H135 4.22 -1.89 19.80; H136 5.66 -1.53 18.83", "the path's end": "La7 5.95 -1.12 14.62; La19 8.41 2.41 14.40; La27 4.20 2.40 14.43; F98 6.76 -1.60 16.95; Al109 7.65 -1.05 18.27; N110 9.28 -0.37 18.24; C111 10.52 -0.99 17.83; C112 9.52 0.95 18.82; H113 11.21 -1.13 18.68; H114 11.07 -0.36 17.12; H115 10.35 -1.97 17.40; H116 9.97 1.63 18.08; H117 10.21 0.89 19.68; H118 8.59 1.40 19.17; N119 5.45 1.04 16.19; C120 4.25 1.02 17.02; C121 6.51 1.52 17.04; H122 3.36 0.76 16.45; H123 4.06 2.00 17.50; H124 4.31 0.29 17.83; H125 7.51 1.32 16.64; H126 6.45 2.59 17.31; H127 6.50 1.00 18.04; N128 6.73 -1.29 19.75; C129 5.35 -1.73 19.79; C130 7.25 -1.01 21.07; H131 4.70 -0.96 20.23; H132 5.23 -2.64 20.39; H133 4.98 -1.94 18.78; H134 7.19 -1.89 21.72; H135 6.69 -0.20 21.56; H136 8.30 -0.71 21.02"}, "notes_on_the_results": {"doubts": ["Another proposed path, which might be lower, came to nothing in DFT. The path has a hump, at which no saddle was found.", "In the adsorbed complex, from which the rise with no saddle counts, the gas is bonded to La14, La15 and F99 and not to the reacting site. In r²SCAN+rVV10 0.38 eV of that value is its move from there to the path's start."]}, "run_times": ["search for a molecule's low forms with the learned potential OrbMol-v2, 2 runs (20 to 28 atoms): 76 to 80 s each on 8 vCPUs (AMD EPYC, Intel Xeon).", "search for the step's paths with the learned potential PET-MAD and D3(BJ) (136 atoms): 8,064 s on 16 vCPUs (AMD EPYC).", "r²SCAN+rVV10 relaxation, with the learned potential PET-MAD choosing the steps, 10 runs (108 to 136 atoms): 36 to 263 s each on 16 vCPUs (AMD EPYC, Intel Xeon, Intel Xeon Platinum 8259CL).", "r²SCAN+rVV10 single point, with a search for lower electronic states, 12 runs (108 to 136 atoms): 63 to 504 s each on 16 vCPUs (AMD EPYC, AMD EPYC 9755, Intel Xeon, Intel Xeon 6975P-C).", "r²SCAN+rVV10 relaxation of a molecule in the DFT code, with the learned potential PET-MAD choosing the steps, 3 runs (20 to 28 atoms): 46 to 72 s each on 8 vCPUs (AMD EPYC 9755, Intel Xeon).", "r²SCAN+rVV10 single point of a molecule in the DFT code, with a search for lower electronic states, 3 runs (20 to 28 atoms): 37 to 79 s each on 8 vCPUs (AMD EPYC, Intel Xeon).", "r²SCAN+rVV10 search for saddles and their ends in the DFT code, with the learned potential PET-MAD choosing the steps (136 atoms): 7,924 s on 16 vCPUs (AMD EPYC).", "rev-vdW-DF2 single point of a molecule in the DFT code, with a search for lower electronic states, 3 runs (20 to 28 atoms): 28 to 42 s each on 8 vCPUs (AMD EPYC).", "RPBE single point of a molecule in the DFT code, with a search for lower electronic states, 3 runs (20 to 28 atoms): 17 to 25 s each on 8 vCPUs (AMD EPYC, AMD EPYC 9755).", "HSE06-D3(BJ) single point of a molecule in the DFT code, with a search for lower electronic states, 2 runs (20 to 28 atoms): 13 to 17 s each on one H100.", "ωB97M-V single point of a molecule in the DFT code, with a search for lower electronic states, 2 runs (20 to 28 atoms): 17 to 18 s each on one H100.", "rev-vdW-DF2 single point, with a search for lower electronic states, 3 runs (108 to 116 atoms): 46 to 74 s each on 16 vCPUs (AMD EPYC).", "RPBE single point, with a search for lower electronic states, 3 runs (108 to 116 atoms): 44 to 60 s each on 16 vCPUs (AMD EPYC).", "HSE06-D3(BJ) single point, with a search for lower electronic states (108 atoms): 15 s on one H200.", "ωB97M-V single point, with a search for lower electronic states, 2 runs (108 atoms): 28 to 36 s each on one H200.", "rev-vdW-DF2 single points on 3 structures in the DFT code, with a search for lower electronic states (136 atoms): 323 s on 16 vCPUs (AMD EPYC 9755).", "RPBE single points on 3 structures in the DFT code, with a search for lower electronic states (136 atoms): 157 s on 16 vCPUs (AMD EPYC).", "HSE06-D3(BJ) single points on 3 structures in the DFT code, with a search for lower electronic states (136 atoms): 54 s on one H100.", "ωB97M-V single points on 3 structures in the DFT code, with a search for lower electronic states (136 atoms): 133 s on one H100.", "r²SCAN+rVV10 force constants by finite differences in the DFT code, 4 runs (108 to 136 atoms): 241 to 1,992 s each on 16 vCPUs (AMD EPYC, Intel Xeon).", "r²SCAN+rVV10 force constants by finite differences in the DFT code, 2 runs (20 to 28 atoms): 144 to 678 s each on 8 vCPUs (AMD EPYC).", "search for bound states with the learned potential PET-MAD and D3(BJ) (136 atoms): 386 s on 16 vCPUs (Intel Xeon).", "HSE06-D3(BJ) single point, with a search for lower electronic states (108 atoms): 15 s on one H100.", "search for low forms with the learned potential PET-MAD and D3(BJ) (116 atoms): 1,754 s on 16 vCPUs (AMD EPYC).", "HSE06-D3(BJ) single point, with a search for lower electronic states (116 atoms): 546 s on 16 vCPUs (Intel Xeon).", "ωB97M-V single point, with a search for lower electronic states (116 atoms): 1,296 s on 16 vCPUs (AMD EPYC).", "r²SCAN+rVV10 relaxation of a molecule in the DFT code, with the learned potential OrbMol-v2 choosing the steps, 2 runs (20 to 28 atoms): 33 to 34 s each on 16 vCPUs (AMD EPYC).", "r²SCAN+rVV10 single point of a molecule in the DFT code, with a search for lower electronic states, 2 runs (20 to 28 atoms): 36 to 44 s each on 16 vCPUs (AMD EPYC).", "rev-vdW-DF2 single point of a molecule in the DFT code, with a search for lower electronic states (28 atoms): 29 s on 16 vCPUs (AMD EPYC).", "RPBE single point of a molecule in the DFT code, with a search for lower electronic states (28 atoms): 14 s on 16 vCPUs (AMD EPYC).", "HSE06-D3(BJ) single point of a molecule in the DFT code, with a search for lower electronic states (28 atoms): 14 s on one H200.", "ωB97M-V single point of a molecule in the DFT code, with a search for lower electronic states, 2 runs (20 to 28 atoms): 16 to 25 s each on one H200.", "a run of the DFT code that needed more memory (20 atoms): 30 s on 8 vCPUs (AMD EPYC).", "HSE06-D3(BJ) single point of a molecule in the DFT code, with a search for lower electronic states (20 atoms): 99 s on 16 vCPUs (Intel Xeon)."]}